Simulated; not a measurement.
{"formula": "Rb2ZrF6", "space_group": "P-3m1", "property": "formation and cohesive energy", "units": {"formation energy": "eV per atom", "cohesive energy": "eV per atom"}, "notes": ["The measured volume is a single paper's, mostly at room temperature, and other papers' can differ from it by 1 or 2%.", "These energies are for 0 K, without zero-point motion, and without spin–orbit coupling unless their method names it.", "The starting structure is a measured one from the Crystallography Open Database, with 9 atoms in the primitive cell.", "A method without structure_from relaxed the crystal itself. Its time sums all of its runs on this crystal, with any search of magnetic orders. A method with structure_from starts from that ground state, whose runs its time leaves out, and so does one with relaxed_again_from, which then relaxes the crystal by its own method. Runs on elements and free atoms, which many crystals share, are mostly left out too. Machines differ, so like runs' times can differ severalfold. K-points are counted before symmetry."], "calculated": {"the local density approximation": [{"method": "LDA", "program": "our DFT code", "notes": ["Its PAW files were made for PBE, and in tests two programs' LDA formation energies typically differed by 0.01 eV per atom, and by 0.02 in oxides."], "values": {"formation energy": -3.61}, "volume_above_measured_percent": -11.1, "vCPU_hours": 0.029, "longest_run": "Our DFT code, LDA relaxation (9 atoms, 80 k-points, 6 steps): 11 s on 4 vCPUs (Intel Xeon)"}], "GGAs": [{"method": "BLYP", "program": "our DFT code", "values": {"formation energy": -3.522}, "volume_above_measured_percent": 10.2, "vCPU_hours": 0.039, "longest_run": "Our DFT code, BLYP relaxation (9 atoms, 80 k-points, 9 steps): 18 s on 4 vCPUs (Intel Xeon)"}, {"method": "PBE", "program": "our DFT code", "values": {"formation energy": -3.405}, "volume_above_measured_percent": 6.1, "vCPU_hours": 0.031, "longest_run": "Our DFT code, PBE relaxation (9 atoms, 80 k-points, 9 steps): 9 s on 4 vCPUs (AMD EPYC)"}, {"method": "PBEsol", "program": "our DFT code", "values": {"formation energy": -3.408}, "volume_above_measured_percent": -1.9, "vCPU_hours": 0.023, "longest_run": "Our DFT code, PBEsol relaxation (9 atoms, 80 k-points, 6 steps): 6 s on 4 vCPUs (AMD EPYC)"}, {"method": "revPBE", "program": "our DFT code", "values": {"formation energy": -3.319}, "volume_above_measured_percent": 16.8, "vCPU_hours": 0.052, "longest_run": "Our DFT code, revPBE relaxation (9 atoms, 80 k-points, 12 steps): 25 s on 4 vCPUs (Intel Xeon)"}, {"method": "RPBE", "program": "our DFT code", "values": {"formation energy": -3.335}, "volume_above_measured_percent": 18.3, "vCPU_hours": 0.053, "longest_run": "Our DFT code, RPBE relaxation (9 atoms, 80 k-points, 10 steps): 22 s on 4 vCPUs (Intel Xeon)"}], "GGAs with dispersion forces": [{"method": "BEEF-vdW", "program": "VASP 6.6.1", "values": {"formation energy": -3.561}, "volume_above_measured_percent": 9.3}, {"method": "optB86b-vdW", "program": "VASP 6.6.1", "values": {"formation energy": -3.558}, "volume_above_measured_percent": -2.2}, {"method": "optB88-vdW", "program": "VASP 6.6.1", "values": {"formation energy": -3.63}, "volume_above_measured_percent": -2.4}, {"method": "PBE+D3", "program": "our DFT code", "values": {"formation energy": -3.444}, "volume_above_measured_percent": 1.2, "vCPU_hours": 0.036, "longest_run": "Our DFT code, PBE+D3 relaxation (9 atoms, 80 k-points, 6 steps): 12 s on 4 vCPUs (Intel Xeon)"}, {"method": "rev-vdW-DF2", "program": "VASP 6.6.1", "values": {"formation energy": -3.532}, "volume_above_measured_percent": -1.4}, {"method": "revPBE+D3", "program": "our DFT code", "values": {"formation energy": -3.384}, "volume_above_measured_percent": 6.1, "vCPU_hours": 0.032, "longest_run": "Our DFT code, revPBE+D3 relaxation (9 atoms, 80 k-points, 7 steps): 8 s on 4 vCPUs (AMD EPYC)"}, {"method": "rVV10", "program": "VASP 6.6.1", "values": {"formation energy": -3.555}, "volume_above_measured_percent": -2.1}, {"method": "vdW-DF-cx", "program": "VASP 6.6.1", "values": {"formation energy": -3.494}, "volume_above_measured_percent": 0.2}, {"method": "vdW-DF2", "program": "VASP 6.6.1", "values": {"formation energy": -3.702}, "volume_above_measured_percent": 3.4}, {"method": "vdW-DF3-opt2", "program": "VASP 6.6.1", "values": {"formation energy": -3.559}, "volume_above_measured_percent": -3.5}], "meta-GGAs": [{"method": "LAK", "program": "VASP 6.6.1", "values": {"formation energy": -3.769}, "volume_above_measured_percent": -4.6}, {"method": "MS2", "program": "VASP 6.6.1", "values": {"formation energy": -3.391}, "volume_above_measured_percent": -1.3}, {"method": "revTPSS", "program": "VASP 6.6.1", "notes": ["In our tests this functional took one or more elements, which it isn't run on, to energies that seem too low by over 0.1 eV per atom. A compound could do the same."], "values": {"formation energy": -3.361}, "volume_above_measured_percent": 3.4}, {"method": "r²SCAN", "program": "our DFT code", "notes": ["Its formation energy is from bcc Rb (space group Im-3m), ω-Zr (space group P6/mmm, lower in r²SCAN than its usual form) and F₂ molecules."], "values": {"formation energy": -3.676, "cohesive energy": 5.06}, "volume_above_measured_percent": -2.1, "vCPU_hours": 0.04, "longest_run": "Our DFT code, r²SCAN single point (9 atoms, 80 k-points, spin-polarised): 11 s on 4 vCPUs (Intel Xeon)"}, {"method": "r²SCAN+D3", "program": "our DFT code", "values": {"formation energy": -3.699}, "volume_above_measured_percent": -4.2, "vCPU_hours": 0.043, "longest_run": "Our DFT code, r²SCAN+D3 single point (9 atoms, 80 k-points, spin-polarised): 11 s on 4 vCPUs (Intel Xeon)"}, {"method": "r²SCAN+D4", "program": "our DFT code", "values": {"formation energy": -3.696}, "volume_above_measured_percent": -3.2, "vCPU_hours": 0.048, "longest_run": "Our DFT code, r²SCAN+D4 single point (9 atoms, 80 k-points, spin-polarised): 12 s on 4 vCPUs (Intel Xeon)"}, {"method": "r²SCAN+rVV10", "program": "our DFT code", "values": {"formation energy": -3.714, "cohesive energy": 5.15}, "volume_above_measured_percent": -5.5, "vCPU_hours": 0.066, "longest_run": "Our DFT code, r²SCAN+rVV10 relaxation (9 atoms, 80 k-points, 6 steps): 20 s on 4 vCPUs (AMD EPYC)", "notes_on_the_results": {"notes": ["Its formation energy is from bcc Rb (space group Im-3m), ω-Zr (space group P6/mmm, lower in r²SCAN+rVV10 than its usual form) and F₂ molecules."]}}], "hybrid functionals": [{"method": "B3LYP", "program": "our DFT code", "values": {"formation energy": -3.683}, "volume_above_measured_percent": 5.5, "vCPU_hours": 0.35, "longest_run": "Our DFT code, B3LYP relaxation (9 atoms, 36 k-points, 6 steps): 59 s on 16 vCPUs (AMD EPYC)"}, {"method": "HSE06", "program": "our DFT code", "values": {"formation energy": -3.551}, "volume_above_measured_percent": 2.8, "vCPU_hours": 0.44, "longest_run": "Our DFT code, HSE06 relaxation (9 atoms, 36 k-points, 5 steps): 80 s on 16 vCPUs (Intel Xeon)"}, {"method": "HSE06+D3", "program": "our DFT code", "values": {"formation energy": -3.589}, "volume_above_measured_percent": -3.4, "vCPU_hours": 0.79, "longest_run": "Our DFT code, HSE06+D3 relaxation (9 atoms, 36 k-points, 5 steps): 2.5 min on 16 vCPUs (Intel Xeon)"}, {"method": "HSEsol", "program": "our DFT code", "values": {"formation energy": -3.564}, "volume_above_measured_percent": -3.1, "vCPU_hours": 0.25, "longest_run": "Our DFT code, HSEsol relaxation (9 atoms, 36 k-points, 4 steps): 38 s on 16 vCPUs (Intel Xeon)"}, {"method": "PBE0", "program": "our DFT code", "values": {"formation energy": -3.564}, "volume_above_measured_percent": 2.8, "vCPU_hours": 0.38, "longest_run": "Our DFT code, PBE0 relaxation (9 atoms, 36 k-points, 5 steps): 62 s on 16 vCPUs (Intel Xeon)"}, {"method": "r²SCAN0", "program": "our DFT code", "values": {"formation energy": -3.759}, "volume_above_measured_percent": -3.2, "vCPU_hours": 0.4, "longest_run": "Our DFT code, r²SCAN0 relaxation (9 atoms, 36 k-points, 4 steps): 64 s on 16 vCPUs (Intel Xeon)"}, {"method": "r²SCANh", "program": "our DFT code", "values": {"formation energy": -3.71}, "volume_above_measured_percent": -2.5, "vCPU_hours": 0.23, "longest_run": "Our DFT code, r²SCANh relaxation (9 atoms, 36 k-points, 3 steps): 31 s on 16 vCPUs (Intel Xeon)"}]}, "without_a_value": [{"methods": ["AM05 in VASP"], "why": "It gave no result. The electrons did not reach self-consistency."}, {"methods": ["SCAN in VASP"], "why": "Our set-up doesn't run it."}, {"methods": ["r²SCAN-L in VASP"], "why": "Our set-up doesn't run it."}, {"methods": ["OFR2 in VASP"], "why": "Our set-up doesn't run it."}]}